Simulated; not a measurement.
{"formula": "ThGa2", "space_group": "I4_1/amd", "property": "optical response and colour of a metal", "method": {"name": "r²SCAN", "program": "dft", "known_error": "In our tests on 21 metals, its reflectance near 633 nm missed the measured one by 4 percentage points in the median, but by 19 to 28 in copper, TiN and AuAl₂, and in an earlier test by 38 in VN."}, "notes": ["The spectrum is that of independent particles, without local fields or spin–orbit coupling. The free electrons' damping isn't calculated, but taken as 0.1 eV. The transitions between bands are smeared by 0.1 eV, and their lifetimes, which would smooth peaks and dips, are left out.", "A reflectance is a flat surface's at normal incidence, and the colour is that of its mirror reflection in daylight. They and ε are means over polarisations. The film is free-standing and has that mean ε, and the sunlight is AM1.5G. The sphere is far smaller than the wavelength, and a value for a range is a mean over photon energy.", "The lowest plasmon is taken as the first energy at which ε₁ rises through zero with an ε₂ under 2, or under 5 if that zero is sharp. The strongest peak of energy loss can lie far higher. Over 8 eV ε₁ often grazes zero, so the plasmon can be many eV wide, and another zero could have counted. Its energy hasn't been tested against measurement."], "structure": {"origin_choice": 2, "cell": {"a": 4.263, "c": 14.639}, "sites": [["Th", "4a", 0, 0.75, 0.125], ["Ga", "8e", 0, 0.25, 0.2917]], "relaxed_in": "r²SCAN", "starting_structure": "a measured one from the Crystallography Open Database"}, "values": {"unscreened_plasma_energy_of_free_electrons_eV": 2.03, "least_unscreened_plasma_energy_over_polarisations_eV": 1.92, "polarisation_of_plasmon_and_onset": "none, as they are those of the mean ε", "lowest_plasmon_eV": 14.27, "interband_onset_eV": null, "reflectance_percent": {"450 nm": 52, "550 nm": 55, "633 nm": 54, "650 nm": 55}, "permittivity_at_633_nm": {"ε1": 3.9, "ε2": 25}, "interband_ε2": {"0.5 eV": 72, "0.75 eV": 48, "1 eV": 30, "1.25 eV": 28, "1.5 eV": 24, "2 eV": 24, "3 eV": 16, "5 eV": 9.4}, "colour_CIELAB": {"L*": 79, "a*": -1, "b*": 2, "C*": 3}, "sunlight_absorbed_by_an_opaque_piece_percent": 44, "daylight_through_a_10_nm_film_percent": 19, "width_of_hyperbolic_range_eV": 0.0, "absorption_of_a_small_sphere_in_water_um2_per_um3": {"400 to 700 nm": 13, "700 to 1350 nm": 4.8}, "mean_interband_ε2_from_800_to_2500_nm": 37}, "ground_state": {"method": "r²SCAN", "program": "dft", "energy_above_hull_meV_per_atom": 0, "magnetic_order": "none"}, "notes_on_the_results": {"notes": ["The free electrons' plasma energy is 2.03 eV (2.1 across c and 1.9 along c). The mean ε₁ first rises through zero at 0.16 eV, but with an ε₂ of 198 that is too damped to count as a plasmon. The lowest zero that is sharp, or has little loss, is the plasmon at 14.27 eV.", "Up to 8 eV, the mean ε₂ of the transitions between bands has a local peak of 15 at 5.6 eV. It is already over 1 at 0.3 eV, the lowest energy that is looked at, so no onset is given. A clear window, in which it stays under 1 just above the plasmon, is looked for only where the plasmon lies under 5 eV.", "At 633 nm, depending on the polarisation, it reflects 51% across c and 60% along c, a contrast of 8 points by the unrounded values.", "Between 0.5 and 5 eV, a small sphere of it in water absorbs with its most prominent peak at 4.44 eV, where its cross-section for each volume is 50 μm² per μm³ and ε is −0.93 + 7.2i for the polarisation that absorbs most. The sphere's plasmon needs ε₁ near −3.5 and a small ε₂.", "From 4.17 eV to 4.53 eV, ε₁ is negative for one polarisation and positive for another, and that is the widest of several such stretches. But to count as hyperbolic it has to be larger in size than ε₂ in both, and no such range is 0.05 eV wide. Within that stretch it comes nearest at 4.49 eV, where ε is 0.51 + 8.6i across c and −0.44 + 7.0i along c."]}, "run_times": {"this_property": ["r²SCAN single point with independent-particle optics (6 atoms, 400 k-points, 63 empty bands): 11 min on 4 vCPUs (AMD EPYC)."]}}